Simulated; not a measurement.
{"formula": "KAl(SO4)2", "space_group": "C2/m", "property": "electric field gradients and quadrupole couplings", "method": {"name": "r²SCAN", "program": "dft", "known_error": "In our tests on 74 crystals, 83 quadrupole couplings of various elements lay typically 10% from the measured ones, and within 25% four times in five, though small ones can be far off."}, "notes": ["The gradients are for atoms at rest. Vzz is the tensor's principal value of largest size. A coupling is the size of eQVzz/h, for the isotope's tabulated quadrupole moment Q (Stone, IAEA, INDC(NDS)-0833, 2021). A site's number counts its element's sites in the structure's order.", "The remaining notes are on the crystal's structure and ground state.", "The gap in r²SCAN is typically 20 to 30% too narrow, by our tests."], "caution": "The crystal's structure or ground state is in some doubt; see the notes after the results.", "values": {"sites": {"K": {"Vzz_1e21_V_per_m2": -1.49, "asymmetry": 0.21, "isotope": "39K", "quadrupole_coupling_size_MHz": 2.17, "highest_NQR_line_MHz": 1.09}, "Al": {"Vzz_1e21_V_per_m2": 0.48, "asymmetry": 0.6, "Vzz_axis": "at 90° to its shortest bond (to O)", "isotope": "27Al", "quadrupole_coupling_size_MHz": 1.7, "highest_NQR_line_MHz": 0.481}, "S": {"Vzz_1e21_V_per_m2": -3.19, "asymmetry": 0.26, "isotope": "33S", "quadrupole_coupling_size_MHz": 5.35, "highest_NQR_line_MHz": 2.7}, "O1": {"Vzz_1e21_V_per_m2": 15.1, "asymmetry": 0.15, "isotope": "17O", "quadrupole_coupling_size_MHz": 9.34, "highest_NQR_line_MHz": 2.79}, "O2": {"Vzz_1e21_V_per_m2": 12.8, "asymmetry": 0.05, "isotope": "17O", "quadrupole_coupling_size_MHz": 7.95, "highest_NQR_line_MHz": 2.38}, "O3": {"Vzz_1e21_V_per_m2": 14.8, "asymmetry": 0.16, "isotope": "17O", "quadrupole_coupling_size_MHz": 9.15, "highest_NQR_line_MHz": 2.73}}}, "structure": {"cell": {"a": 7.996, "b": 5.027, "c": 7.814, "beta": 95.15}, "sites": [["K", "2a", 0, 0, 0], ["Al", "2c", 0, 0, 0.5], ["S", "4i", 0.3691, 0, 0.6956], ["O", "4i", 0.2295, 0, 0.5592], ["O", "4i", 0.3163, 0, 0.8678], ["O", "8j", 0.0253, 0.2607, 0.3283]], "relaxed_in": "r²SCAN", "starting_structure": "a calculated one from the Open Quantum Materials Database"}, "ground_state": {"method": "r²SCAN", "program": "dft", "energy_above_hull_meV_per_atom": 0, "magnetic_order": "none"}, "notes_on_the_results": {"notes": ["By Löwdin's projections, Al's p orbital along the axis of Vzz holds 0.42 electrons, and the two across it 0.41 each on average. These counts move charge from anions to cations, so they compare only between sites with like neighbours, and to about 0.03 electron. In our tests an imbalance of under 0.2 electron followed the gradient poorly.", "The remaining notes are on the crystal's structure and ground state.", "Learned potentials relaxed some other structures of this formula and put them higher, and DFT didn't calculate them, so one may still be lower."]}, "run_times": {"this_property": ["r²SCAN single point with electric field gradients (12 atoms, 256 k-points): 9 s on 4 vCPUs (AMD EPYC).", "r²SCAN single point (12 atoms, 256 k-points): 9 s on 4 vCPUs (AMD EPYC).", "Together these used 72 vCPU-seconds."]}}